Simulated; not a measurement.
{"step": "AlH(acac)* → AlH* + acac*", "abbreviations": {"acac": "acetylacetonate, C5H7O2"}, "face": "Pt(111)", "about": "Part of a network of reactions for the thermal atomic layer deposition of Pt on itself. The slab was cut from the crystal at rev-vdW-DF2's lattice (a = 3.954 Å), and is 6.8 Å thick, with its lowest 50% of atoms held. In rev-vdW-DF2's tests of this slab with Cl, CO and an adatom, a finer k-mesh than the energies' moved an energy of adsorption by up to 0.02 eV (1.5%), a wider cell (where the site was the same) by 0.03 eV (1.7%), and more held layers by 0.04 eV (2.7%), where the percentages are of those energies' mean size.", "method": "Plane-wave PAW DFT in our DFT code. rev-vdW-DF2 made the structures and vibrations, from starts that learned potentials proposed, and r²SCAN+rVV10, optB88-vdW and RPBE are single points on those structures. optB88-vdW is close kin to rev-vdW-DF2, so their agreement shows little, and RPBE has no dispersion, so it binds large fragments too weakly. A star marks what is adsorbed. Each fragment is alone in its cell on a clean face, where a film that grows is crowded and rough. Energies are electronic, with no zero-point energy unless they say so. The slab is Pt76, with its lowest 38 atoms held, in a cell of 1.29 nm² by 25 Å, with a dipole correction. Its k-mesh is 2×2 shifted for structures and 3×3 shifted for energies, which are extrapolated from a Gaussian smearing of 0.2 eV. Each energy had a search for lower electronic states. rev-vdW-DF2's also tested for a magnet, and the other methods have spin only where it found one. Wavenumbers are with the slab held still, so by the reduced mass the stretch of a bond to one of its atoms is too low, by up to about half where that atom is much the lighter. Reactants and products are each at their lowest found, and apart, from runs that aren't among those timed here. Atoms count as bonded within 1.22 times the sum of their covalent radii plus 0.1 Å, and hollows of different stacking aren't told apart.", "search": "The learned potential PET-MAD began 32 scans, and refined the lowest. Another learned potential climbed from 32 copies of the lowest tops. DFT tried 1 of the lowest paths, and a lower one may exist. Moves between sites and conformers are taken to be faster than the step. One calculator jumped between all these structures, which is the likely cause of any warning on its trajectory's energy.", "known_errors": ["Against 15 barriers of small molecules on Ru, Rh, Ir and NiAl, derived from measurements (three are those of functionals that match molecular beams, one of them RPBE), the mean absolute error was 0.41 eV (46% of the mean size) in rev-vdW-DF2, 0.50 (55%) in r²SCAN+rVV10, 0.35 (39%) in optB88-vdW and 0.16 (18%) in RPBE. On average rev-vdW-DF2 put the 7 from the gas 0.56 eV (77%) too low, the 5 splittings on the surface 0.29 eV (31%) too low and the 3 recombinations 0.28 eV (22%) too high. In rev-vdW-DF2, 29 differences between them of over 0.2 eV (0.87 on average) were 58% off, and 86% had the right sign. So rev-vdW-DF2 missed our pass mark (0.2 eV and 25%, with differences under 50% off and 85% right in sign). RPBE met it. Trends between faces are barely tested. No measured case had a halogen, a precursor or a large ligand, or was on Mo or a silicide.", "In all 26 whole reactions that were checked against tabulated enthalpies (of metal halides, carbonyls and RuO₄), all four methods put the way from the gaseous precursor to the film too far uphill, by a mean 1.6 to 1.9 eV a molecule (47% to 57% of the mean size). Their spread doesn't show this error, and how it's shared among the steps is unknown.", "A random 162 steps were searched again on PET-MAD alone, about three times as hard and from another seed. In rev-vdW-DF2 its top was over 0.1 eV lower (about 14% of a typical barrier) in 24, and that much higher in 11. Only 10 of the lower ones were converged saddles that lead to the products, and those were at most 0.5 eV lower.", "As a test of the program alone, VASP made r²SCAN+rVV10 single points on the same structures for 1099 steps of smaller fragments without spin. Its barriers differed from our DFT code's by a mean 0.004 eV (0.6% of their mean size), and by at most 0.03."], "outcome": "The top is a saddle that was converged on DFT's forces, with a negative curvature along its mode. DFT relaxations from its two sides gave the structures before and after it. Those could stop at 0.05 eV/Å, so either may be a shelf and no true minimum. It's the highest point of a path of several stages, not all of which DFT followed.", "top_above_the_reactants_eV": {"rev-vdW-DF2": 1.38, "r²SCAN+rVV10": 1.38, "optB88-vdW": 1.43, "RPBE": 1.29, "range": "0.14 eV, 10% of their mean size (0.05 eV without RPBE)"}, "reaction_energy_eV": {"rev-vdW-DF2": 1.17, "r²SCAN+rVV10": 1.11, "optB88-vdW": 1.31, "RPBE": 1.19, "range": "0.20 eV, 17% of their mean size (0.20 eV without RPBE)", "signs": "agree"}, "rates": {"about": "By transition-state theory, at kT/h over the highest in free energy of the top and the two sides, with no tunnelling, diffusion or count of equivalent paths. Where two fragments meet, a constant is per site, and is to be multiplied by both coverages. The adsorbate's atoms vibrate harmonically on a rigid slab, with imaginary modes and those under 50 cm⁻¹ raised to that, which understates the entropy of what is loosely bound.", "°C": [200, 300, 400], "forward": {"rev-vdW-DF2_zero_point_change_to_the_top_eV": -0.06, "rev-vdW-DF2_prefactor_over_the_top_at_300_°C_per_s": "7.8e+13", "log10_rate_constant_per_s": {"rev-vdW-DF2": [-0.2, 2.3, 4.1], "r²SCAN+rVV10": [-0.3, 2.3, 4.1], "optB88-vdW": [-0.8, 1.9, 3.7], "RPBE": [0.7, 3.1, 4.8], "range": [1.5, 1.2, 1.1], "range_without_RPBE": [0.6, 0.4, 0.4]}}, "backward": {"rev-vdW-DF2_zero_point_change_to_the_top_eV": -0.01, "rev-vdW-DF2_prefactor_over_the_top_at_300_°C_per_s": "5.9e+13", "log10_rate_constant_per_s": {"rev-vdW-DF2": [11.7, 12.1, 12.4], "r²SCAN+rVV10": [11.0, 11.5, 11.9], "optB88-vdW": [12.6, 12.9, 13.0], "RPBE": [12.7, 13.0, 13.1], "range": [1.7, 1.5, 1.2], "range_without_RPBE": [1.6, 1.4, 1.1]}}}, "in_rev-vdW-DF2": {"apart": {"AlH(acac)*": "Al to 1 Pt; C to 1 Pt (×2)", "AlH*": "Al to 3 Pt", "acac*": "O to 1 Pt (×2); C to 1 Pt (×2)"}, "along_the_path": {"before": {"eV_against_the_top_on_the_structures_mesh": -0.52, "parting_Al1–O7_Å": 1.85, "bonded": "Al to 3 Pt; C to 1 Pt; O to 1 Pt"}, "top": {"eV_against_the_top_on_the_structures_mesh": 0.0, "parting_Al1–O7_Å": 2.63, "bonded": "Al to 3 Pt; O to 1 Pt (×2); C to 1 Pt"}, "after": {"eV_against_the_top_on_the_structures_mesh": -0.07, "parting_Al1–O7_Å": 3.28, "bonded": "Al to 3 Pt; O to 1 Pt (×2); C to 1 Pt"}}, "at_the_top": {"bonds_to_the_slab_Å": {"Al1–Pt(s)": [2.4, 2.41, 2.79], "O7–Pt(s)": [2.31], "C8–Pt(s)": [2.14], "O15–Pt(s)": [2.2]}, "own_bonds_Å": {"C2–C6": 1.5, "C6–O7": 1.26, "C6–C8": 1.49, "C8–C10": 1.49, "C10–C11": 1.5, "C10–O15": 1.25, "Al1–H16": 1.58}, "bader_charge_e": 1.13, "bader_charges_e": {"Al1": 2.07, "C2": 0.0, "C6": 0.83, "O7": -1.12, "C8": -0.08, "C10": 0.87, "C11": 0.0, "O15": -1.06}, "work_function_eV": {"clean": 5.95, "with_it": 4.78}, "d_band_centre_of_the_bonded_atoms_when_clean_eV": -2.18, "largest_move_of_a_slab_atom_Å": 0.13, "wavenumbers_cm-1": "115i 44 57 87 88 100 123 144 180 196 204 218 261 343 369 432 437 472 485 537 587 639 827 871 943 966 977 995 1018 1144 1168 1299 1329 1334 1391 1399 1413 1417 1469 1521 1880 2919 2932 2989 2998 3011 3046 3059", "structure_Å": "Al1 0.00 0.00 1.92; C2 3.61 -0.87 3.34; H3 3.07 0.08 3.18; H4 4.67 -0.74 3.10; H5 3.54 -1.13 4.41; C6 2.99 -1.98 2.54; O7 1.75 -1.94 2.27; C8 3.84 -3.16 2.24; H9 4.83 -3.03 2.68; C10 3.28 -4.49 2.62; C11 4.07 -5.30 3.60; H12 4.07 -4.80 4.59; H13 5.12 -5.36 3.27; H14 3.64 -6.31 3.70; O15 2.18 -4.93 2.22; H16 -0.11 0.18 3.49; Pt(s) -1.07 -1.11 0.07; Pt(s) -1.30 1.68 0.12; Pt(s) 1.32 0.68 0.03; Pt(s) 1.51 -2.16 -0.01; Pt(s) 4.14 -3.26 0.12; Pt(s) 1.86 -4.98 0.04"}}, "doubts": ["Some of these results are doubtful; see the notes after them."], "notes_on_the_results": {"doubts": ["AlH(acac)* has a pose 0.86 eV lower in rev-vdW-DF2 that counts as broken, though its Al–H distance is only 2.22 Å, so its energy depends on where a bond is taken to end."]}, "run_times": ["a search for a fragment's poses with the learned potential PET-MAD (92 atoms): 1,228 s on 16 vCPUs (AMD EPYC).", "a search for a step's saddles with the learned potential PET-MAD (92 atoms): 2,417 s on 16 vCPUs (AMD EPYC).", "rev-vdW-DF2 search for a saddle and its ends in our DFT code, with the learned potential PET-MAD choosing the steps, 2 runs (92 atoms): 1,146 to 1,510 s each on 16 vCPUs (Intel Xeon).", "rev-vdW-DF2 relaxation of a slab in our DFT code (76 atoms): 85 s on 16 vCPUs (Intel Xeon).", "rev-vdW-DF2 single point on a slab in our DFT code, with a search for lower electronic states, 3 runs (76 to 92 atoms): 26 to 702 s each on 16 vCPUs (AMD EPYC, Intel Xeon).", "r²SCAN+rVV10 single point on a slab in our DFT code, with a search for lower electronic states, 2 runs (76 to 92 atoms): 201 to 826 s each on 16 vCPUs (AMD EPYC, Intel Xeon).", "optB88-vdW single point on a slab in our DFT code, with a search for lower electronic states, 2 runs (76 to 92 atoms): 106 to 114 s each on 16 vCPUs (AMD EPYC).", "RPBE single point on a slab in our DFT code, with a search for lower electronic states, 2 runs (76 to 92 atoms): 62 to 88 s each on 16 vCPUs (AMD EPYC, Intel Xeon).", "searches for saddles and their ends with a learned potential, and not DFT (92 atoms): 29 s on one shared H100.", "rev-vdW-DF2 force constants of an adsorbate by finite differences in our DFT code, 3 runs (92 atoms): 665 to 1,329 s each on 16 vCPUs (AMD EPYC, Intel Xeon)."]}